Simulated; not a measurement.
{"formula": "Y2Ni3RuAs4", "space_group": "P-4m2", "property": "Bader charges", "method": {"name": "r²SCAN, with Bader's analysis of the density", "program": "our DFT code", "known_error": "In our tests on over 100 crystals, our DFT code's and VASP's mean charges of an element differed by 0.01 e in the median, and by about 0.3 e at most, in perchlorates, where our DFT code's match a calculation with all the electrons."}, "notes": ["Sites are numbered by element in the order of the structure's list, and are given only where an element's atoms differ by 0.05 e or more.", "A Bader charge is not an oxidation state: in a salt it's usually smaller, and in an alloy it also counts how the atoms share the space.", "Our own script averages the atoms' charges, and gives any maximum of the density on a bond between two like atoms of a non-metal or metalloid to those atoms.", "Electrons between the atoms, as in an electride, count as an atom's unless the density has a maximum there."], "caution": "The crystal's structure or ground state is in some doubt; see the notes after the results.", "values": {"mean_charges_e": {"Y": 1.76, "Ni": -0.2, "Ru": -0.47, "As": -0.61}, "charges_of_unlike_sites_e": {"Ni1": -0.06, "Ni2": -0.28, "As1": -0.51, "As2": -0.52, "As3": -0.7}, "mean_basin_volumes_Å3": {"Y": 15.0, "Ni": 13.2, "Ru": 18.4, "As": 18.6}}, "structure": {"cell": {"a": 4.124, "c": 9.553}, "sites": [["Y", "2g", 0, 0.5, 0.2552], ["Ni", "1a", 0, 0, 0], ["Ni", "2g", 0, 0.5, 0.6193], ["Ru", "1b", 0.5, 0.5, 0], ["As", "1c", 0.5, 0.5, 0.5], ["As", "1d", 0, 0, 0.5], ["As", "2g", 0, 0.5, 0.8607]], "relaxed_in": "r²SCAN", "starting_structure": "a calculated one from the Alexandria database"}, "ground_state": {"method": "r²SCAN", "program": "our DFT code", "energy_above_hull_meV_per_atom": 82, "magnetic_order": "ferromagnetic", "kind_of_order_is_decided_in_this_method": false}, "notes_on_the_results": {"notes": ["The remaining notes are on the crystal's structure and ground state.", "The magnetic order is undecided, since the lowest states are too close to rank with confidence. DFT often gives a metal weak moments that the real one lacks, so this one's may not be real."]}, "run_times": {"this_property": ["Our DFT code, r²SCAN single point with Bader charges (10 atoms, 576 k-points, spin-polarised): 46 s on 16 vCPUs (AMD EPYC)."]}}